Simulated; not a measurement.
{"formula": "AlOCl", "space_group": "Pmmn", "property": "relaxed structure and ground state", "method": {"name": "r²SCAN0", "program": "dft", "in_general": "The crystal is relaxed with density functional theory in a plane-wave PAW code, using r²SCAN0, a hybrid of r²SCAN with a quarter of exact exchange, with spin. DFT starts from a learned potential's guess (PET-MAD or PET-OMat) where that lies near the starting structure, and from the starting structure too where the guess goes far. A few collinear magnetic orders are tried wherever a moment survives, and the relaxation keeps the starting symmetry unless such an order lowers it. All this is at 0 K, for perfectly ordered crystals, without zero-point energy, spin–orbit coupling, a Hubbard U or long-range dispersion forces. Here r²SCAN relaxes each crystal first and searches its magnetic orders. r²SCAN0 then relaxes it again on a coarser k-mesh, and its energy is corrected to the usual mesh by the change that r²SCAN shows between the two. In HSE06, where we tested it, that leaves an error of about 2 meV per atom in an insulator, and up to 20 in a metal. Where both functionals give a crystal no moments and a gap of over 0.15 eV, and r²SCAN shows that the coarser mesh displaces its structure, that is corrected in the same way."}, "values": {"volume_Å3_per_atom": 15.16, "density_g_per_cm3": 2.86, "formation_energy_eV_per_atom": -2.691, "band_gap_eV": 8.71, "least_direct_gap_eV": 8.93, "magnetic_order": "none"}, "structure": {"origin_choice": 2, "cell": {"a": 3.132, "b": 3.597, "c": 8.076}, "sites": [["Al", "2a", 0.25, 0.25, 0.1008], ["O", "2b", 0.25, 0.75, 0.0471], ["Cl", "2b", 0.25, 0.75, 0.6927]], "relaxed_in": "r²SCAN0", "starting_structure": "a calculated one from the Materials Project", "before_relaxation": {"space_group": "Pmmn", "origin_choice": 2, "cell": {"a": 3.141, "b": 3.619, "c": 7.926}, "sites": [["Al", "2a", 0.25, 0.25, 0.1036], ["O", "2b", 0.25, 0.75, 0.0486], ["Cl", "2b", 0.25, 0.75, 0.6856]]}}, "notes_on_the_results": {"notes": ["Relaxed AlOCl: space group Pmmn, 6 atoms in the primitive cell, 15.16 Å³ per atom, 2.86 g/cm³", "Neighbours: Al has 4 O (2 at 1.85 and 2 at 1.97 Å) and 2 Cl at 2.29 Å [AlO₄Cl₂ octahedron, angles 82 to 105°]. O has 4 Al (2 at 1.85 and 2 at 1.97 Å). Cl has 2 Al at 2.29 Å (86° apart). The shortest Al–Al distance is 2.89 Å.", "The strongest bonds, judged by their lengths, form layers, and the shortest contact between those is Cl–Cl at 3.92 Å.", "Formation energy: −2.691 eV per atom, from fcc Al (space group Fm-3m), O₂ molecules and Cl₂ molecules.", "Magnetism: no moments.", "r²SCAN had relaxed the crystal to 15.36 Å³ per atom.", "Band gap (r²SCAN0): 8.71 eV, indirect, from a point near k = (0.44, 0, 0.5) to Γ. The least direct gap is 8.93 eV, at Γ. On this structure r²SCAN's gap is 6.76 eV, and its least direct gap is 7.05 eV. Here k is in the reciprocal axes of the conventional cell."]}, "run_times": {"this_calculation": ["r²SCAN single point, 3 runs (6 atoms): from 5 s (36 k-points) to 9 s (432 k-points) on 4 vCPUs (Intel Xeon), summing to 23 s.", "r²SCAN relaxation, 2 runs (6 atoms): 20 s (100 k-points, 9 steps) and 22 s (400 k-points, 2 steps) on 4 vCPUs (Intel Xeon).", "r²SCAN0 relaxation (6 atoms, 36 k-points, 7 steps): 17 s on 16 vCPUs (Intel Xeon).", "r²SCAN single point with band energies, 3 runs (6 atoms, 100 k-points): from 7 s (bands at 16 k-points) to 13 s (bands at 131 k-points) on 4 vCPUs (Intel Xeon), summing to 27 s.", "r²SCAN0 single point with band energies (6 atoms, 64 k-points, bands at 2 k-points): 10 s on 16 vCPUs (Intel Xeon).", "Together these used 13 vCPU-minutes."]}}